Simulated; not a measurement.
{"material": "amorphous SiO₂/largely crystalline HfO₂ with an oxide layer of 75% Nb and 25% Sr", "family": "dipole layers between amorphous silica and largely crystalline hafnia", "design": {"dopant": "Sr", "codopant": "Nb", "share": 75}, "added_cations_1e14_per_cm2": {"Nb": 5.44, "Sr": 1.81}, "method": "Learned potentials made this structure. NEP89 quenched the two films, and PET-MAD relaxed them, and then, with every mass set to 25 u, melted the middle of the stack at 5000 K, held it at 3200 K for 4.5 ps, cooled it to 1400 K in 9 ps and then to 100 K, and relaxed it. r²SCAN at 500 eV (PAW, Γ point, dipole correction) then relaxed it for up to 12 steps, towards 0.12 eV/Å. Atoms tagged 0 stayed where the potentials put them, and those tagged 2 moved as one body. The undoped stacks' and crystalline oxides' values were calculated beforehand in the DFT code, with the same PAW files. A threshold shift is the vacuum step of a blank, which is the same stack with a layer of HfO₂, less this stack's.", "check_against_measurements": "This method missed its check: for six elements, differences between mean shifts were 0.32 V off, where 0.25 was allowed and predicting no change gives 0.44. That supports a large change's direction, and not its size. The other quantities are unchecked. No measured shift was compared for Nb. Measured with Sr alone, in other stacks: the most negative of five caps of unknown dose (Kirsch et al., Applied Physics Letters, 2008), whose shifts were 0.25 to 0.6 V in size (Sivasubramani et al., VLSI Symposium 2007).", "limits": "There is no silicon channel, gate metal or fixed charge, and the layer was put at the interface by hand. The potentials have no explicit long-range electrostatics. PET-MAD's energies favour large dipoles more than r²SCAN's do, so it probably exaggerates differences between layers. The slab's free faces can set its gap. The melt's height is fixed by an assumed volume for each oxide, which the added thickness mostly repeats.", "note": "This is one small glass. Its step scatters from glass to glass by 0.6 to 1.2 V, depending on the layer, so only the mean of many is a prediction. A state's shares are as the DFT code divides it among the atoms, and another division would give other shares.", "zero_of_the_shifts": "The blank only adds HfO₂ to HfO₂, which should shift nothing, yet its vacuum step lies 0.26 ± 0.05 V from that of the stack with no layer, for an unknown cause. So the zero of these shifts is unsure by about that much, and those from the blank were mostly more negative than the measured ones.", "threshold_shift_of_all_cells_V": {"mean": -0.516, "standard_error": 0.071, "cells": 128, "mean_from_the_stack_with_no_layer": -0.252}, "r2SCAN": {"vacuum_step_hafnia_less_silica_eV": -1.845, "slab_gap_eV": 3.454, "highest_filled_state_shares": {"O": 0.95, "Si": 0.02, "Hf": 0.02, "Sr": 0.0, "Nb": 0.01}, "lowest_empty_state_shares": {"O": 0.34, "Si": 0.0, "Hf": 0.01, "Sr": 0.01, "Nb": 0.63}, "threshold_shift_V": 0.555, "largest_force_left_eV_per_angstrom": 0.106, "dopants": {"Nb": {"effective_coordination_number": 4.18, "oxygen_bond_angstrom": 1.889, "share_of_its_oxygens_on_Si": 0.39, "share_of_its_oxygens_on_Hf": 0.3}, "Sr": {"effective_coordination_number": 5.08, "oxygen_bond_angstrom": 2.619, "share_of_its_oxygens_on_Si": 0.11, "share_of_its_oxygens_on_Hf": 0.89}}, "Si_O_Si_bridges": 43, "oxygens_on_one_Si": 10, "O_O_bonds": 0}, "structure_from_the_learned_potentials": {"cell_angstrom": [10.5, 10.5, 30.0], "elements": "O O O Si O Si Si Si Si O O O Si O O Si O O Si O Si O O Si O Si O Si O Si O O O O O Si O O Si O Si O O O O O O Si O O O O O O O Si O Si Si Si Si O Si O O O O O Si O O O O Hf O Hf Hf O O O O O O O O O Hf Hf O O O Hf O Hf O O O O Hf O Hf O O O Hf O Hf Hf O O O O Hf Hf Hf O Hf Hf O Hf O O O Hf Hf Hf O O O Hf O Hf O O O O O O O O Hf O O O O Sr O O O O O Nb O O Nb O O O O Nb Sr Nb O O O O Nb Nb O", "tags": "1010011110010111110000110000100011111101010100100001000111101011010101002212212212222111212111222221221121112122122111121111221212211121211112221111111111111111111111111", "positions_angstrom": [[3.722, 6.204, 12.661], [8.64, 5.703, 7.728], [2.13, 9.747, 9.282], [5.654, 4.928, 6.918], [6.681, 10.021, 9.028], [5.928, 0.992, 9.319], [0.538, 3.752, 11.962], [3.293, 4.902, 11.795], [1.6, 4.813, 9.418], [6.353, 4.644, 8.365], [8.553, 8.902, 7.61], [0.359, 2.189, 12.25], [1.719, 0.686, 8.709], [8.603, 0.793, 12.09], [8.686, 6.316, 11.658], [9.464, 10.022, 11.533], [4.591, 0.552, 10.128], [0.543, 10.187, 11.81], [2.967, 1.622, 6.14], [2.766, 3.223, 5.829], [8.082, 9.222, 9.107], [2.188, 3.916, 8.198], [7.614, 7.962, 10.079], [1.333, 1.096, 11.607], [8.873, 7.211, 5.581], [7.969, 4.474, 8.575], [9.904, 9.843, 5.569], [2.728, 4.519, 6.783], [9.633, 4.258, 12.552], [0.227, 0.651, 6.11], [0.451, 7.987, 6.951], [4.494, 1.259, 5.647], [6.975, 4.185, 12.177], [9.266, 9.969, 9.923], [8.416, 4.326, 10.08], [2.817, 8.317, 9.566], [1.525, 1.53, 10.061], [6.131, 9.739, 11.761], [8.563, 2.838, 6.187], [2.655, 1.282, 12.496], [8.208, 5.837, 6.157], [6.463, 2.279, 10.238], [2.876, 1.287, 7.734], [4.496, 3.836, 11.576], [8.455, 3.114, 7.801], [5.592, 3.574, 6.053], [1.203, 7.839, 13.671], [9.53, 8.482, 6.397], [0.432, 0.506, 7.726], [6.58, 5.996, 6.11], [1.726, 0.815, 5.448], [2.889, 5.279, 10.272], [4.114, 5.325, 7.044], [0.811, 6.047, 8.737], [7.326, 1.817, 5.772], [7.753, 7.614, 11.688], [3.542, 9.52, 12.138], [2.704, 1.351, 14.105], [4.675, 9.68, 11.019], [1.43, 6.865, 7.485], [5.897, 3.052, 11.587], [1.761, 5.754, 6.334], [8.423, 4.756, 11.627], [0.562, 4.047, 10.364], [8.563, 4.352, 5.502], [1.939, 4.337, 12.512], [5.712, 1.647, 7.886], [4.399, 8.467, 9.959], [5.797, 2.002, 6.315], [8.717, 8.801, 12.302], [2.737, 7.598, 8.115], [9.898, 2.016, 5.806], [8.233, 3.088, 22.739], [9.707, 10.087, 24.123], [6.868, 9.972, 14.534], [9.708, 3.087, 24.123], [1.869, 8.337, 23.02], [6.952, 8.311, 20.899], [0.502, 4.835, 24.491], [2.982, 6.587, 22.736], [7.188, 3.023, 18.95], [5.703, 6.589, 22.542], [8.561, 1.338, 24.552], [3.31, 4.837, 24.55], [8.231, 6.59, 22.74], [1.879, 0.123, 14.877], [5.793, 3.303, 20.359], [2.94, 8.476, 19.159], [0.502, 8.338, 24.494], [3.393, 4.438, 17.201], [5.702, 10.087, 22.542], [5.523, 9.867, 20.511], [5.367, 9.876, 16.577], [0.368, 6.582, 20.272], [0.456, 3.086, 22.535], [5.75, 1.336, 24.498], [2.984, 3.087, 22.735], [8.562, 8.339, 24.552], [4.456, 3.086, 24.126], [4.557, 5.073, 19.957], [7.12, 1.338, 23.027], [3.309, 1.338, 24.549], [2.644, 8.826, 17.067], [2.068, 6.55, 19.028], [7.121, 4.838, 23.025], [5.026, 4.436, 14.628], [5.68, 6.662, 20.338], [0.236, 10.102, 20.442], [0.453, 10.086, 22.536], [6.848, 4.944, 20.948], [0.454, 6.588, 22.537], [8.563, 4.84, 24.551], [8.356, 8.287, 19.223], [7.118, 8.338, 23.029], [1.872, 4.835, 23.02], [1.551, 1.304, 20.875], [2.845, 4.61, 19.051], [2.662, 1.348, 18.902], [9.758, 4.821, 19.956], [4.453, 10.086, 24.126], [1.635, 8.43, 20.813], [9.37, 10.029, 18.88], [1.658, 4.777, 20.898], [7.944, 1.132, 19.097], [1.87, 1.337, 23.019], [9.707, 6.588, 24.123], [9.874, 7.105, 18.508], [5.751, 4.836, 24.496], [1.394, 3.07, 18.827], [4.454, 6.586, 24.126], [5.706, 3.086, 22.541], [3.97, 3.107, 15.905], [5.73, 7.049, 15.711], [4.222, 0.99, 14.681], [3.309, 8.337, 24.548], [3.944, 10.351, 19.445], [0.502, 1.338, 24.491], [6.561, 1.282, 20.794], [7.953, 8.452, 17.038], [9.488, 1.565, 20.326], [0.246, 3.177, 20.48], [2.981, 10.087, 22.736], [8.23, 10.088, 22.739], [5.75, 8.337, 24.501], [4.768, 7.699, 18.421], [8.379, 5.004, 17.872], [6.999, 6.77, 18.728], [3.164, 1.413, 17.047], [3.98, 2.713, 19.629], [2.057, 7.71, 10.878], [5.744, 2.35, 16.589], [6.216, 5.82, 14.267], [7.686, 5.332, 15.084], [7.472, 1.876, 14.438], [6.797, 1.027, 15.895], [9.658, 8.267, 20.77], [6.79, 9.895, 18.937], [3.718, 8.522, 14.494], [4.336, 8.187, 20.772], [6.986, 0.478, 12.997], [0.107, 9.15, 16.777], [3.49, 9.814, 15.709], [5.716, 1.826, 12.617], [1.445, 10.086, 18.828], [2.407, 2.8, 14.705], [8.229, 1.107, 17.072], [2.661, 7.875, 12.739], [6.113, 8.178, 17.108], [6.584, 7.1, 12.727]]}, "structure_after_r2SCAN": {"cell_angstrom": [10.5, 10.5, 30.0], "elements": "O O O Si O Si Si Si Si O O O Si O O Si O O Si O Si O O Si O Si O Si O Si O O O O O Si O O Si O Si O O O O O O Si O O O O O O O Si O Si Si Si Si O Si O O O O O Si O O O O Hf O Hf Hf O O O O O O O O O Hf Hf O O O Hf O Hf O O O O Hf O Hf O O O Hf O Hf Hf O O O O Hf Hf Hf O Hf Hf O Hf O O O Hf Hf Hf O O O Hf O Hf O O O O O O O O Hf O O O O Sr O O O O O Nb O O Nb O O O O Nb Sr Nb O O O O Nb Nb O", "tags": "1010011110010111110000110000100011111101010100100001000111101011010101002212212212222111212111222221221121112122122111121111221212211121211112221111111111111111111111111", "positions_angstrom": [[3.824, 6.142, 12.618], [8.64, 5.703, 7.728], [2.155, 9.748, 9.28], [5.654, 4.928, 6.918], [6.681, 10.021, 9.028], [5.945, 1.003, 9.318], [0.586, 3.727, 11.972], [3.338, 4.854, 11.774], [1.606, 4.809, 9.416], [6.353, 4.644, 8.365], [8.553, 8.902, 7.61], [0.5, 2.172, 12.324], [1.719, 0.686, 8.709], [8.711, 0.801, 12.055], [8.826, 6.303, 11.627], [9.559, 10.026, 11.488], [4.626, 0.554, 10.155], [0.633, 10.179, 11.797], [2.967, 1.622, 6.14], [2.766, 3.223, 5.829], [8.082, 9.222, 9.107], [2.188, 3.916, 8.198], [7.66, 7.954, 10.076], [1.446, 1.082, 11.636], [8.873, 7.211, 5.581], [7.969, 4.474, 8.575], [9.904, 9.843, 5.569], [2.728, 4.519, 6.783], [9.651, 4.179, 12.535], [0.227, 0.651, 6.11], [0.451, 7.987, 6.951], [4.494, 1.259, 5.647], [7.006, 4.245, 12.141], [9.294, 9.967, 9.892], [8.446, 4.314, 10.065], [2.857, 8.325, 9.56], [1.57, 1.522, 10.079], [6.225, 9.765, 11.76], [8.563, 2.838, 6.187], [2.796, 1.215, 12.495], [8.208, 5.837, 6.157], [6.504, 2.276, 10.238], [2.876, 1.287, 7.734], [4.514, 3.763, 11.558], [8.455, 3.114, 7.801], [5.592, 3.574, 6.053], [1.408, 7.839, 13.749], [9.53, 8.482, 6.397], [0.432, 0.506, 7.726], [6.58, 5.996, 6.11], [1.726, 0.815, 5.448], [2.908, 5.249, 10.264], [4.114, 5.325, 7.044], [0.811, 6.047, 8.737], [7.326, 1.817, 5.772], [7.886, 7.6, 11.664], [3.686, 9.467, 12.186], [3.047, 1.274, 14.092], [4.768, 9.671, 11.019], [1.43, 6.865, 7.485], [5.957, 3.062, 11.587], [1.761, 5.754, 6.334], [8.481, 4.753, 11.603], [0.589, 4.027, 10.376], [8.563, 4.352, 5.502], [1.971, 4.354, 12.523], [5.712, 1.647, 7.886], [4.445, 8.482, 9.945], [5.797, 2.002, 6.315], [8.848, 8.791, 12.264], [2.737, 7.598, 8.115], [9.898, 2.016, 5.806], [8.727, 3.274, 22.738], [10.201, 10.272, 24.123], [7.184, 9.965, 14.516], [10.203, 3.273, 24.123], [2.364, 8.522, 23.02], [7.451, 8.489, 20.885], [0.997, 5.021, 24.491], [3.477, 6.772, 22.735], [7.677, 3.2, 18.91], [6.198, 6.774, 22.541], [9.056, 1.524, 24.552], [3.805, 5.023, 24.549], [8.725, 6.776, 22.739], [2.245, 0.068, 14.926], [6.299, 3.483, 20.342], [3.422, 8.638, 19.174], [0.996, 8.523, 24.494], [3.803, 4.558, 17.179], [6.197, 10.273, 22.542], [6.018, 10.046, 20.505], [5.728, 9.846, 16.554], [0.864, 6.75, 20.279], [0.95, 3.272, 22.535], [6.245, 1.522, 24.498], [3.479, 3.273, 22.735], [9.056, 8.525, 24.552], [4.951, 3.272, 24.125], [5.076, 5.233, 19.916], [7.614, 1.524, 23.027], [3.804, 1.524, 24.548], [3.06, 8.85, 17.082], [2.556, 6.705, 19.059], [7.616, 5.024, 23.025], [5.361, 4.456, 14.655], [6.167, 6.834, 20.343], [0.725, 10.287, 20.434], [0.948, 10.272, 22.536], [7.342, 5.124, 20.947], [0.948, 6.773, 22.536], [9.057, 5.025, 24.551], [8.861, 8.464, 19.22], [7.612, 8.524, 23.028], [2.366, 5.021, 23.02], [2.045, 1.48, 20.883], [3.342, 4.771, 19.048], [3.149, 1.506, 18.915], [10.25, 4.994, 19.979], [4.948, 10.272, 24.126], [2.134, 8.61, 20.825], [9.853, 10.2, 18.868], [2.156, 4.947, 20.906], [8.42, 1.3, 19.06], [2.365, 1.523, 23.019], [10.201, 6.773, 24.123], [10.354, 7.251, 18.529], [6.245, 5.022, 24.496], [1.892, 3.242, 18.848], [4.948, 6.771, 24.126], [6.2, 3.272, 22.541], [4.312, 3.155, 15.934], [6.184, 7.039, 15.793], [4.563, 0.809, 14.584], [3.803, 8.523, 24.547], [4.445, 10.51, 19.426], [0.996, 1.524, 24.491], [7.07, 1.459, 20.778], [8.414, 8.59, 17.022], [9.985, 1.74, 20.283], [0.739, 3.349, 20.486], [3.476, 10.273, 22.736], [8.725, 10.274, 22.739], [6.244, 8.523, 24.5], [5.239, 7.786, 18.467], [8.927, 5.167, 17.857], [7.501, 6.929, 18.717], [3.517, 1.558, 17.041], [4.484, 2.877, 19.625], [2.138, 7.708, 10.895], [6.054, 2.288, 16.592], [6.512, 5.844, 14.255], [8.047, 5.353, 14.9], [7.701, 1.87, 14.425], [7.154, 0.999, 15.916], [10.154, 8.453, 20.769], [7.263, 10.06, 18.914], [4.019, 8.322, 14.473], [4.836, 8.37, 20.787], [7.115, 0.486, 12.988], [0.56, 9.374, 16.677], [3.91, 9.673, 15.631], [5.871, 1.882, 12.669], [1.938, 10.248, 18.836], [2.846, 2.758, 14.644], [8.636, 1.209, 17.031], [2.813, 7.82, 12.733], [6.594, 8.202, 17.141], [6.724, 7.124, 12.711]]}, "run_times": ["melt and quench of 2 cells with the learned potential PET-MAD, 64 runs (169 atoms): 2,205 to 4,944 s each on 4 vCPUs (AMD EPYC, Intel Xeon).", "r²SCAN relaxation, 128 runs (169 atoms): 111 to 1,099 s each on 16 vCPUs (AMD EPYC, Intel Xeon).", "HSE06 single point, 4 runs (169 atoms): 455 to 618 s each on 16 vCPUs (AMD EPYC)."]}